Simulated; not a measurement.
{"series": "The ions of MMe3(dmp), in the gas", "what_changes": "the central atom, M", "about": "These values are gathered from the members' own records, and the series may have further members that aren't given here. A pair of members is compared in the methods that have both. The methods disagree on it if two put it in opposite orders, each by more than any stated margin, and it's otherwise too close to tell if one is within that margin. Signs are counted likewise. A percentage is null where the mean size is within the margin. Agreement between methods doesn't show that they're right.", "quantities": [{"quantity": "the vertical ionisation energy, in eV", "methods_and_checks": ["Single points in PySCF, in a triple-zeta basis with diffuse functions (quadruple zeta for CCSD(T)), on ωB97X-D3(BJ) structures, with a shared spin–orbit shift and, unless the value is vertical, zero-point energy. A member may never have been made. The check that follows covers only the members that are marked as within it. On 58 measured vertical ionisation energies of main-group molecules (all closed-shell, and mostly halides, hydrides and organics), ωB97M-V is off by a mean of 0.14 eV (1.3%), which passes the limit of 3% that was set beforehand, as do its trends."], "members": [{"member": "SiMe3(dmp)", "ωB97M-V": 8.19, "PBE0-D3(BJ)": 8.0, "r²SCAN-D4": 7.83, "B2GP-PLYP-D3(BJ)": 8.17}, {"member": "GeMe3(dmp)", "ωB97M-V": 8.21, "PBE0-D3(BJ)": 8.02, "r²SCAN-D4": 7.87, "B2GP-PLYP-D3(BJ)": 8.19}, {"member": "SnMe3(dmp)", "ωB97M-V": 8.29, "PBE0-D3(BJ)": 7.84, "r²SCAN-D4": 7.58, "B2GP-PLYP-D3(BJ)": 8.23}], "agreement": {"margin": 0.05, "all methods": {"on_each_member's_sign": {"agree": 3, "disagree": 0}, "on_each_pair's_order": {"agree": 0, "disagree": 2, "too_close_to_tell": 1}}, "PBE0-D3(BJ) against ωB97M-V": {"on_each_member's_sign": {"agree": 3, "disagree": 0}, "on_each_pair's_order": {"agree": 0, "disagree": 2, "too_close_to_tell": 1}, "mean_difference": -0.277, "mean_absolute_difference_as_percent_of_the_mean_size": 3.4, "mean_absolute_difference_in_changes_between_members_as_percent_of_their_mean_size": 260.0}, "r²SCAN-D4 against ωB97M-V": {"on_each_member's_sign": {"agree": 3, "disagree": 0}, "on_each_pair's_order": {"agree": 0, "disagree": 2, "too_close_to_tell": 1}, "mean_difference": -0.47, "mean_absolute_difference_as_percent_of_the_mean_size": 5.7, "mean_absolute_difference_in_changes_between_members_as_percent_of_their_mean_size": 370.0}, "B2GP-PLYP-D3(BJ) against ωB97M-V": {"on_each_member's_sign": {"agree": 3, "disagree": 0}, "on_each_pair's_order": {"agree": 1, "disagree": 0, "too_close_to_tell": 2}, "mean_difference": -0.0333, "mean_absolute_difference_as_percent_of_the_mean_size": 0.4, "mean_absolute_difference_in_changes_between_members_as_percent_of_their_mean_size": 40.0}}}, {"quantity": "the adiabatic ionisation energy, in eV", "methods_and_checks": ["Single points in PySCF, in a triple-zeta basis with diffuse functions (quadruple zeta for CCSD(T)), on ωB97X-D3(BJ) structures, with a shared spin–orbit shift and, unless the value is vertical, zero-point energy. A member may never have been made. Each ion has the lowest form that any start reached. Other isomers weren't searched for, and may lie lower. The check that follows covers only the members that are marked as within it. On 34 measured adiabatic ionisation energies of main-group molecules (mostly small hydrides, halides and alkyls, and none of Ga, In, Sn or Zn), ωB97M-V is off by a mean of 0.16 eV (1.6%), which passes the limit of 3% that was set beforehand, as do its trends."], "members": [{"member": "SiMe3(dmp)", "note": "SiMe3(dmp)⁺ has 1 stretched or broken Si–C bond (4.99 Å) and 1 new Si–N contact at a bonding distance (1.91 Å). So this value isn't comparable with an intact ion's.", "ωB97M-V": 7.25, "PBE0-D3(BJ)": 7.18, "r²SCAN-D4": 7.09, "B2GP-PLYP-D3(BJ)": 7.17}, {"member": "GeMe3(dmp)", "note": "GeMe3(dmp)⁺ has 1 stretched or broken Ge–C bond (4.73 Å) and 1 new Ge–N contact at a bonding distance (2.02 Å). So this value isn't comparable with an intact ion's.", "ωB97M-V": 7.24, "PBE0-D3(BJ)": 7.16, "r²SCAN-D4": 7.05, "B2GP-PLYP-D3(BJ)": 7.13}, {"member": "SnMe3(dmp)", "note": "SnMe3(dmp)⁺ has 1 stretched or broken Sn–C bond (3.15 Å) and 1 new Sn–N contact at a bonding distance (2.24 Å). So this value isn't comparable with an intact ion's.", "ωB97M-V": 7.12, "PBE0-D3(BJ)": 7.01, "r²SCAN-D4": 6.91, "B2GP-PLYP-D3(BJ)": 7.02}], "agreement": {"margin": 0.05, "all methods": {"on_each_member's_sign": {"agree": 3, "disagree": 0}, "on_each_pair's_order": {"agree": 2, "disagree": 0, "too_close_to_tell": 1}}, "PBE0-D3(BJ) against ωB97M-V": {"on_each_member's_sign": {"agree": 3, "disagree": 0}, "on_each_pair's_order": {"agree": 2, "disagree": 0, "too_close_to_tell": 1}, "mean_difference": -0.0867, "mean_absolute_difference_as_percent_of_the_mean_size": 1.2, "mean_absolute_difference_in_changes_between_members_as_percent_of_their_mean_size": 30.8}, "r²SCAN-D4 against ωB97M-V": {"on_each_member's_sign": {"agree": 3, "disagree": 0}, "on_each_pair's_order": {"agree": 2, "disagree": 0, "too_close_to_tell": 1}, "mean_difference": -0.187, "mean_absolute_difference_as_percent_of_the_mean_size": 2.6, "mean_absolute_difference_in_changes_between_members_as_percent_of_their_mean_size": 38.5}, "B2GP-PLYP-D3(BJ) against ωB97M-V": {"on_each_member's_sign": {"agree": 3, "disagree": 0}, "on_each_pair's_order": {"agree": 2, "disagree": 0, "too_close_to_tell": 1}, "mean_difference": -0.0967, "mean_absolute_difference_as_percent_of_the_mean_size": 1.3, "mean_absolute_difference_in_changes_between_members_as_percent_of_their_mean_size": 23.1}}}, {"quantity": "the peak of the total cross section for ionisation by electrons, in Å²", "methods_and_checks": ["The binary-encounter-Bethe (BEB) model, on PySCF's Hartree–Fock orbitals with its threshold moved to DFT's ionisation energy, or on G₀W₀'s levels from ωB97X-D3(BJ). Both have core potentials beyond Ne. On 13 measured peak cross sections of main-group molecules (etchants, CO2 and halides of Si, Ga, Ge and Sn), BEB on Hartree–Fock's levels is off by a mean of 1.54 Å² (20.6%), and it misses the limits that were set beforehand (20% in values, 50% in their differences, and 85% of those with the right sign). On those 13, BEB on G₀W₀'s levels is off by 22.7%, and misses the limits too. On 7 more (alcohols, oxides of nitrogen and C2H2), which are too few to judge, the two are off by 12.5% and 20.6%, or 16.1% and 19.5% with a rough value for SiMe4."], "members": [{"member": "SiMe3(dmp)", "BEB on Hartree–Fock's levels": 27.4, "BEB on G₀W₀'s levels": 30.7}, {"member": "GeMe3(dmp)", "BEB on Hartree–Fock's levels": 27.8, "BEB on G₀W₀'s levels": 31.1}, {"member": "SnMe3(dmp)", "BEB on Hartree–Fock's levels": 28.4, "BEB on G₀W₀'s levels": 31.9}], "agreement": {"BEB on G₀W₀'s levels against BEB on Hartree–Fock's levels": {"on_each_member's_sign": {"agree": 3, "disagree": 0}, "on_each_pair's_order": {"agree": 3, "disagree": 0}, "mean_difference": 3.37, "mean_absolute_difference_as_percent_of_the_mean_size": 12.1, "mean_absolute_difference_in_changes_between_members_as_percent_of_their_mean_size": 20.0}}}, {"quantity": "the mean static electronic polarisability, in Å³", "methods_and_checks": ["ωB97M-V without its VV10 term, in PySCF, with all electrons in x2c-TZVPPall and diffuse functions. The polarisability is the electronic part alone, from the dipole in small static fields. The check that follows covers only the members that are marked as within it. On 16 measured polarisabilities (of hydrides, halides, three metallocenes and OsO4), ωB97M-V is off by a mean of 0.31 Å³ (3.6%), which passes the limit of 6% that was set beforehand, as do its trends."], "members": [{"member": "SiMe3(dmp)", "ωB97M-V": 20.5}, {"member": "GeMe3(dmp)", "ωB97M-V": 20.9}, {"member": "SnMe3(dmp)", "ωB97M-V": 22.2}]}]}